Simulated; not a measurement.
{"formula": "Rb3Sc(OH)6", "space_group": "R-3c", "property": "large polarons", "method": {"name": "r²SCAN, by Fröhlich's model and Feynman's solution of it, from the band masses, the Born charges and the vibrations at Γ", "program": "dft", "known_error": "In our tests on six simple semiconductors and halides, the electrons' coupling lay within 20% of the value that follows from measurements in five (listed by Devreese, arXiv:cond-mat/0004497) and was half of it in CuCl (whose measured phonon we took from memory), and holes, edges of d or f bands and compounds of Pb, Bi or Po weren't tested."}, "notes": ["Masses are in electron masses, at the polar phonons' energy from each band edge, and α is the Fröhlich coupling. The model leaves out short-range forces, which can trap a carrier whatever its α.", "Here k is in the reciprocal vectors of the cell that is given.", "The remaining notes are on the crystal's structure and ground state.", "The gap in r²SCAN is typically 20 to 30% too narrow, by our tests."], "caution": "Some of these results are doubtful; see the notes after them.", "values": {"electron_frohlich_coupling": null, "electron_polaron_binding_meV": null, "electron_polaron_mass_m_e": null, "hole_frohlich_coupling": null, "hole_polaron_binding_meV": null, "hole_polaron_mass_m_e": null, "mean_longitudinal_polar_phonon_meV": null}, "structure": {"cell": {"a": 11.376, "c": 11.408}, "sites": [["Rb", "18e", 0.3792, 0, 0.25], ["Sc", "6b", 0, 0, 0], ["O", "36f", 0.0162, 0.1603, 0.3913], ["H", "36f", 0.0563, 0.158, 0.3177]], "relaxed_in": "r²SCAN", "starting_structure": "a calculated one from the Materials Project"}, "ground_state": {"method": "r²SCAN", "program": "dft", "energy_above_hull_meV_per_atom": 10, "magnetic_order": "none"}, "notes_on_the_results": {"notes": ["A vibration at Γ is imaginary, at 82i cm⁻¹, so the crystal would distort. That vibration's kinetic energy is 53% O, 21% Rb and 19% H.", "ε∞ is 2.50. What follows is for the undistorted crystal, and leaves out any vibration that stays imaginary with the long wave's own field. By the others, 1/ε∞ − 1/ε₀, as a mean over directions, is 0.465, which is over 1/ε∞, as it can be only in an unstable crystal. The longitudinal polar modes that screen most lie between 2 and 72 meV. One mean stands for them only roughly. Of all this, only ε∞ counts as a value.", "Electrons, at Γ: the conductivity mass is 0.52, and α uses ⟨√m⟩² = 0.52. Summed over the polar modes, α is 10.90, and with a mean phonon of 19 meV the length √(ħ/2mω) is 19.4 Å. The polaron is bound by 301 meV, and its mass is 100. The polaron's binding and mass are unsure, since so strongly coupled a carrier may well trap itself and hop, which a large polaron's model doesn't describe. None of these numbers for the electrons counts as a value, since the crystal would distort.", "Holes, at Γ: the conductivity mass is 6.5, and α uses ⟨√m⟩² = 5.8, over 2 bands. Summed over the polar modes, α is 37.44, and with a mean phonon of 19 meV the length √(ħ/2mω) is 5.9 Å. The polaron is bound by 2870 meV, and its mass is 510000. With the band's anisotropy, the coupling is taken to add to the polaron's mass as α = 44.81 would in a round band. The bands' mixing, which is left out, would make the polaron heavier. By direction and band, the masses run from about 1.0 to 18 or more, so one mass stands for them only roughly. The polaron's binding and mass are unsure, since so strongly coupled a carrier may well trap itself and hop, which a large polaron's model doesn't describe. None of these numbers for the holes counts as a value, since the crystal would distort, and since in r²SCAN another valley at the zone-boundary point k = (0.5, 0.5, 0), or a flat stretch of the band, lies within 0.05 eV of their edge, and the model leaves that out."]}, "run_times": {"this_property": ["r²SCAN DFPT Γ-point phonons, permittivity and Born charges with their ground state (32 atoms, 3×3×3 k-mesh, further k-points of its own for the field's response): 33 s on 16 vCPUs (AMD EPYC).", "r²SCAN single point with band energies (32 atoms, 3×3×3 k-mesh, bands at 56 k-points): 9 s on 16 vCPUs (Intel Xeon).", "r²SCAN single point with band energies, 2 runs (32 atoms, 3×3×3 k-mesh, bands at 5 k-points): 8 to 9 s each on 4 vCPUs (AMD EPYC).", "Together these used 12 vCPU-minutes."]}}